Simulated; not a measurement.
{"series": "NBN*, on the clean faces of conductors", "what_changes": "the face", "about": "These values are gathered from the members' own records, and the series may have further members that aren't given here. A pair of members is compared in the methods that have both. The methods disagree on it if two put it in opposite orders, each by more than any stated margin, and it's otherwise too close to tell if one is within that margin. Signs are counted likewise. A percentage is null where the mean size is within the margin. Agreement between methods doesn't show that they're right.", "quantities": [{"quantity": "the energy of 2 NH3(g) + BH3(g) → NBN* + 4.5 H2(g), in eV", "methods_and_checks": ["Plane-wave PAW DFT. rev-vdW-DF2 made the structures and vibrations, from starts that learned potentials proposed, and r²SCAN+rVV10, optB88-vdW and RPBE are single points on those structures. optB88-vdW is close kin to rev-vdW-DF2, so their agreement shows little, and RPBE has no dispersion, so it binds large fragments too weakly. A star marks what is adsorbed. Each fragment is alone in its cell on a clean face, where a film that grows is crowded and rough. Energies are electronic, with no zero-point energy unless they say so. Against 9 binding energies of H, O and small molecules on Ru, Rh and Ir, derived from measurements, the mean absolute error was 0.33 eV (29% of the mean size) in rev-vdW-DF2, 0.49 (43%) in r²SCAN+rVV10, 0.33 (29%) in optB88-vdW and 0.29 (25%) in RPBE. In rev-vdW-DF2, all of them were too strong. RPBE's error is mostly that of NH₃ and two alkanes, which it binds too weakly or not at all. In rev-vdW-DF2, 7 differences between them of over 0.2 eV (0.61 on average) were 25% off, and 100% had the right sign. So rev-vdW-DF2 missed our pass mark (0.2 eV and 25%, with differences under 50% off and 85% right in sign). Trends between faces are barely tested. No measured case had a halogen, a precursor or a large ligand, or was on Mo or a compound. No measured case had B, Si, P, a bare cluster or a C–C scission, and the error in an energy of formation grows with each atom."], "members": [{"member": "Ir(111)", "rev-vdW-DF2": 0.41, "r²SCAN+rVV10": 0.52, "optB88-vdW": 0.46, "RPBE": 1.4}, {"member": "Ir(211)", "rev-vdW-DF2": -0.79, "r²SCAN+rVV10": -0.76, "optB88-vdW": -0.64, "RPBE": 0.32}, {"member": "Mo(110)", "rev-vdW-DF2": -3.15, "r²SCAN+rVV10": -3.12, "optB88-vdW": -3.1, "RPBE": -2.06}, {"member": "Mo(321)", "rev-vdW-DF2": -3.58, "r²SCAN+rVV10": -3.59, "optB88-vdW": -3.56, "RPBE": -2.56}, {"member": "Rh(111)", "rev-vdW-DF2": -0.06, "r²SCAN+rVV10": 0.0, "optB88-vdW": 0.02, "RPBE": 1.04}, {"member": "Rh(211)", "rev-vdW-DF2": -1.22, "r²SCAN+rVV10": -1.18, "optB88-vdW": -1.11, "RPBE": -0.08}, {"member": "Ru(0001)", "rev-vdW-DF2": -1.18, "r²SCAN+rVV10": -1.1, "optB88-vdW": -1.07, "RPBE": -0.05}, {"member": "Ru(10-15)", "rev-vdW-DF2": -1.97, "r²SCAN+rVV10": -1.89, "optB88-vdW": -1.9, "RPBE": -0.89}], "agreement": {"margin": 0.05, "all methods but RPBE": {"on_each_member's_sign": {"agree": 7, "disagree": 0, "too_close_to_tell": 1}, "on_each_pair's_order": {"agree": 27, "disagree": 0, "too_close_to_tell": 1}}, "all methods": {"on_each_member's_sign": {"agree": 5, "disagree": 2, "too_close_to_tell": 1}, "on_each_pair's_order": {"agree": 27, "disagree": 0, "too_close_to_tell": 1}}, "r²SCAN+rVV10 against rev-vdW-DF2": {"on_each_member's_sign": {"agree": 7, "disagree": 0, "too_close_to_tell": 1}, "on_each_pair's_order": {"agree": 27, "disagree": 0, "too_close_to_tell": 1}, "mean_difference": 0.0525, "mean_absolute_difference_as_percent_of_the_mean_size": 3.6, "mean_absolute_difference_in_changes_between_members_as_percent_of_their_mean_size": 2.7}, "optB88-vdW against rev-vdW-DF2": {"on_each_member's_sign": {"agree": 7, "disagree": 0, "too_close_to_tell": 1}, "on_each_pair's_order": {"agree": 27, "disagree": 0, "too_close_to_tell": 1}, "mean_difference": 0.08, "mean_absolute_difference_as_percent_of_the_mean_size": 5.2, "mean_absolute_difference_in_changes_between_members_as_percent_of_their_mean_size": 3.0}, "RPBE against rev-vdW-DF2": {"on_each_member's_sign": {"agree": 5, "disagree": 2, "too_close_to_tell": 1}, "on_each_pair's_order": {"agree": 27, "disagree": 0, "too_close_to_tell": 1}, "mean_difference": 1.08, "mean_absolute_difference_as_percent_of_the_mean_size": 70.1, "mean_absolute_difference_in_changes_between_members_as_percent_of_their_mean_size": 3.6}}}]}